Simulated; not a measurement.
{"formula": "BaCaMg2Ni", "space_group": "P4/mmm", "property": "orbital make-up of the electronic states", "method": {"name": "r²SCAN, with Löwdin's projections of the states", "program": "our DFT code", "known_error": "In our tests on 61 crystals, our DFT code and VASP agreed within 0.05 eV on a centre and 1 point on a share nine times in ten, but another choice of orbitals often changes a share by 10 to 60% of itself, and typically moves a centre by 0.1 eV, or by 0.3 for an early metal's d and 0.7 for a metal's p."}, "notes": ["Our DFT code projects the states on free atoms' orbitals, made orthogonal by Löwdin's method, and our own script averages over energy, so counts and shares are approximate.", "The remaining notes are on the crystal's structure and ground state.", "r²SCAN can give a metal moments that are too large, or that the real one lacks, and can choose the wrong order."], "caution": "Some of these results are doubtful; see the notes after them.", "values": {"filled_shells": null, "shares_at_the_fermi_level_percent": null}, "structure": {"cell": {"a": 5.237, "c": 5.266}, "sites": [["Ba", "1a", 0, 0, 0], ["Ca", "1c", 0.5, 0.5, 0], ["Mg", "2e", 0, 0.5, 0.5], ["Ni", "1d", 0.5, 0.5, 0.5]], "relaxed_in": "r²SCAN", "starting_structure": "a calculated one from the Alexandria database"}, "ground_state": {"method": "r²SCAN", "program": "our DFT code", "energy_above_hull_meV_per_atom": 89, "magnetic_order": "ferromagnetic"}, "notes_on_the_results": {"notes": ["A run for this analysis departs from the ground state's: a moment differs by 0.37 μB. So one of the two isn't converged, or they are in different states. For that reason its figures, which follow, don't count as the crystal's values. Filled states per atom, of the shells that this analysis covers, with their centre, and in brackets their mean energies around the 10% and the 90% mark: Ba 5p, 6.0 electrons at −14.34 eV (−14.40 to −14.29); Ni 3d, 9.2 electrons at −1.58 eV (−1.87 to −1.24). Energies are from the Fermi level, and states are counted down to −12 eV, or −17 for Ba 5p. A shell may have gaps between its marks, and a little weight in a distant band can pull either one far out.", "A run for this analysis departs from the ground state's: a moment differs by 0.37 μB. So one of the two isn't converged, or they are in different states. For that reason its figures, which follow, don't count as the crystal's values. States at the Fermi level, per eV and per atom of each element: Ba 5d 1.190, Ca 3d 0.395 and Ni 3d 0.332. So the states there are 41% Ba 5d, 13% Ca 3d, 11% Ni 3d and 35% in other orbitals. The d shells of Ba and Ca are wide enough to take in part of their neighbours' states, so their shares can be too high. All the states, of both spins, per eV and atom: 0.587 at the Fermi level. Below it they average 0.727 over 0.3 eV and 0.865 over 1.5 eV, and above it 0.775 and 0.646. Within 1.5 eV of the Fermi level, and averaged over about 0.1 eV, that density is highest (4.03) at the lower end of that range. It is lowest (0.32) at +0.60 eV."]}, "run_times": {"this_property": ["Our DFT code, r²SCAN single point with density of states, 8 runs (5 atoms, 13×13×13 k-mesh for the density of states, spin-polarised): from 24 s (7×7×7 k-mesh) to 96 s (10×10×10 k-mesh) on 16 vCPUs, summing to 8.8 min.", "Of these, the runs added for the analysis of the shells (methods run: r²SCAN) used 75 vCPU-minutes.", "Of these, the runs added for the analysis of the Fermi level (methods run: r²SCAN) used 65 vCPU-minutes.", "A calculation may also rest on runs that weren't added for it."]}}